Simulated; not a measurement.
{"formula": "SrTiN2", "space_group": "P4/nmm", "property": "Bader charges", "method": {"name": "r²SCAN, with Bader's analysis of the density", "program": "our DFT code", "known_error": "In our tests on over 100 crystals, our DFT code's and VASP's mean charges of an element differed by 0.01 e in the median, and by about 0.3 e at most, in perchlorates, where our DFT code's match a calculation with all the electrons."}, "notes": ["A Bader charge is not an oxidation state: in a salt it's usually smaller, and in an alloy it also counts how the atoms share the space.", "Our own script averages the atoms' charges, and gives any maximum of the density on a bond between two like atoms of a non-metal or metalloid to those atoms.", "The remaining notes are on the crystal's structure and ground state.", "The gap in r²SCAN is typically 20 to 30% too narrow, by our tests."], "structure": {"origin_choice": 2, "cell": {"a": 3.879, "c": 7.706}, "sites": [["Sr", "2c", 0.25, 0.25, 0.3382], ["Ti", "2c", 0.25, 0.25, 0.9132], ["N", "2a", 0.75, 0.25, 0], ["N", "2c", 0.25, 0.25, 0.6765]], "relaxed_in": "r²SCAN", "starting_structure": "a calculated one from the Materials Project"}, "values": {"mean_charges_e": {"Sr": 1.48, "Ti": 1.96, "N": -1.72}, "mean_basin_volumes_Å3": {"Sr": 17.5, "Ti": 7.9, "N": 16.3}}, "ground_state": {"method": "r²SCAN", "program": "our DFT code", "energy_above_hull_meV_per_atom": 0, "magnetic_order": "none"}, "run_times": {"this_property": ["Our DFT code, r²SCAN single point with Bader charges (8 atoms, 384 k-points): 9 s on 4 vCPUs (Intel Xeon)."]}}